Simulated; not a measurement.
{"formula": "LaCuAl2Si", "space_group": "I4mm", "property": "optical response and colour of a metal", "method": {"name": "r²SCAN", "program": "dft", "known_error": "In our tests on 21 metals, its reflectance near 633 nm missed the measured one by 4 percentage points in the median, but by 19 to 28 in copper, TiN and AuAl₂, and in an earlier test by 38 in VN."}, "notes": ["The spectrum is that of independent particles, without local fields or spin–orbit coupling. The free electrons' damping isn't calculated, but taken as 0.1 eV. The transitions between bands are smeared by 0.1 eV, and their lifetimes, which would smooth peaks and dips, are left out.", "A reflectance is a flat surface's at normal incidence, and the colour is that of its mirror reflection in daylight. They and ε are means over polarisations. The film is free-standing and has that mean ε, and the sunlight is AM1.5G. The sphere is far smaller than the wavelength, and a value for a range is a mean over photon energy. The dip is the lowest clear local minimum from 390 to 750 nm, and its place is only rough.", "r²SCAN puts the filled d bands of Cu too high, so any transitions from them begin too low, in a true metal by some tenths of an eV. r²SCAN misplaces the f levels of La, so the transitions from or to them are unreliable.", "The lowest plasmon is taken as the first energy at which ε₁ rises through zero with an ε₂ under 2, or under 5 if that zero is sharp. The strongest peak of energy loss can lie far higher. Over 8 eV ε₁ often grazes zero, so the plasmon can be many eV wide, and another zero could have counted. Its energy hasn't been tested against measurement."], "structure": {"cell": {"a": 4.21, "c": 10.526}, "sites": [["La", "2a", 0, 0, 0], ["Cu", "2a", 0, 0, 0.3698], ["Al", "4b", 0, 0.5, 0.2482], ["Si", "2a", 0, 0, 0.5946]], "relaxed_in": "r²SCAN", "starting_structure": "a guess, made by putting other elements into another crystal's structure, and relaxing or resizing it with learned potentials"}, "values": {"unscreened_plasma_energy_of_free_electrons_eV": 3.18, "least_unscreened_plasma_energy_over_polarisations_eV": 2.41, "polarisation_of_plasmon_and_onset": "across c", "lowest_plasmon_eV": 14.31, "interband_onset_eV": null, "reflectance_percent": {"450 nm": 56, "550 nm": 54, "633 nm": 52, "650 nm": 54}, "permittivity_at_633_nm": {"ε1": 2.1, "ε2": 20}, "dip_in_reflectance": {"wavelength_nm": 610, "reflectance_percent": 52}, "interband_ε2": {"0.5 eV": 90, "0.75 eV": 42, "1 eV": 36, "1.25 eV": 36, "1.5 eV": 25, "2 eV": 20, "3 eV": 17, "5 eV": 8.1}, "colour_CIELAB": {"L*": 78, "a*": -1, "b*": -3, "C*": 3}, "sunlight_absorbed_by_an_opaque_piece_percent": 41, "daylight_through_a_10_nm_film_percent": 20, "width_of_hyperbolic_range_eV": 0.0, "absorption_of_a_small_sphere_in_water_um2_per_um3": {"400 to 700 nm": 13, "700 to 1350 nm": 4.8}, "mean_interband_ε2_from_800_to_2500_nm": 42}, "ground_state": {"method": "r²SCAN", "program": "dft", "energy_above_hull_meV_per_atom": 1, "magnetic_order": "none"}, "notes_on_the_results": {"notes": ["The free electrons' plasma energy is 3.18 eV (3.5 across c and 2.4 along c). The plasmon is given for light polarised across c, where the crystal conducts best. That polarisation's ε₁ first rises through zero at 1.00 eV, but with an ε₂ of 36 that is too damped to count as a plasmon. The lowest zero that is sharp, or has little loss, is the plasmon at 14.31 eV.", "For light polarised across c, the ε₂ of the transitions between bands is already over 1 at 0.3 eV, the lowest energy that is looked at, so no onset is given. A clear window, in which it stays under 1 just above the plasmon, is looked for only where the plasmon lies under 5 eV.", "At 633 nm, depending on the polarisation, it reflects 52% across c and 54% along c, a contrast of 2 points.", "The absorption of a small sphere of it in water has no strong, clear peak between 0.5 and 5 eV, but rises to 65 μm² per μm³ by 5 eV. The sphere's plasmon needs ε₁ near −3.5 and a small ε₂.", "From 1.09 eV to 1.92 eV, ε₁ is negative for one polarisation and positive for another, and that is the widest of several such stretches. But to count as hyperbolic it has to be larger in size than ε₂ in both, and no such range is 0.05 eV wide. Within that stretch it comes nearest at 1.52 eV, where ε is −4.5 + 25i across c and 4.7 + 25i along c."]}, "run_times": {"this_property": ["r²SCAN single point with independent-particle optics (5 atoms, 600 k-points, 40 empty bands, k·p interpolation between the k-points): 3.2 min on 4 vCPUs (AMD EPYC)."]}}